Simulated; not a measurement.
{"formula": "NaLiSn2I6", "space_group": "R3", "property": "Bader charges", "method": {"name": "r²SCAN+rVV10, with Bader's analysis of the density", "program": "our DFT code", "known_error": "In our tests on over 100 crystals, our DFT code's and VASP's mean charges of an element differed by 0.01 e in the median, and by about 0.3 e at most, in perchlorates, where our DFT code's match a calculation with all the electrons."}, "notes": ["A Bader charge is not an oxidation state: in a salt it's usually smaller, and in an alloy it also counts how the atoms share the space.", "Our own script averages the atoms' charges, and gives any maximum of the density on a bond between two like atoms of a non-metal or metalloid to those atoms.", "The values leave out spin–orbit coupling.", "The remaining notes are on the crystal's structure and ground state.", "The gap of a halide in r²SCAN+rVV10 is typically 25 to 35% too narrow, by our tests.", "With spin–orbit coupling a gap in r²SCAN+rVV10 is usually too narrow, so it needn't be nearer the real one than the gap without."], "structure": {"cell": {"a": 7.761, "c": 21.5}, "sites": [["Na", "3a", 0, 0, 0], ["Li", "3a", 0, 0, 0.4986], ["Sn", "3a", 0, 0, 0.3165], ["Sn", "3a", 0, 0, 0.8188], ["I", "9b", 0.0219, 0.3318, 0.5737], ["I", "9b", 0.0296, 0.6765, 0.0771]], "relaxed_in": "r²SCAN+rVV10", "starting_structure": "a calculated one from the Alexandria database"}, "values": {"mean_charges_e": {"Na": 0.86, "Li": 0.91, "Sn": 0.99, "I": -0.63}, "mean_basin_volumes_Å3": {"Na": 9.9, "Li": 4.3, "Sn": 25.5, "I": 50.8}}, "ground_state": {"method": "r²SCAN+rVV10", "program": "our DFT code", "energy_above_hull_meV_per_atom": 29, "magnetic_order": "none"}, "run_times": {"this_property": ["Our DFT code, r²SCAN+rVV10 single point with Bader charges (10 atoms, 100 k-points): 72 s on 4 vCPUs (Intel Xeon)."]}}